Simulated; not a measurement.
{"title": "Electromigration: the electrons' wind on Rh as it jumps into a vacancy of Rh2Si", "method": "Plane-wave PAW DFT, at 570 eV with a Fermi–Dirac smearing of 0.1 eV and no spin–orbit coupling, in a cell of 96 sites at the cold lattice. r²SCAN relaxed this named jump's ends, from shaken starts, and its path, by a nudged elastic band of five images that also tried three routes to the side, and searched its start and top for lower electronic states. Other routes through the crystal weren't searched here. On a spline through that band, and with no further relaxation, 11 images gave self-consistent Hamiltonians on 5×5×5 k-points, which the program projected on s, p and d orbitals on 2×2×2. The highest energy is that of a parabola through the top three. The wind is from our own script, and not from that program. It sets each Hamiltonian into the infinite crystal, solves for the scattered waves at the Fermi level (broadened by 0.06 eV) to all orders, fills them as a current would with one relaxation time for all, and sums their work on the atom and its yielding neighbours. Between images it interpolates the Hamiltonians by a cubic, and takes more points of that wherever the force peaks. PBEsol, RPBE and LAK take the same path, scaled to each one's own volume of the crystal, and start from the same spin state. This is a jump in the bulk, whereas atoms in a thin line mostly move along its boundaries and faces. LAK's energies aren't given.", "our tests": "From cells of 64 sites to ones of 108 or 125, r²SCAN's K changed by 1 to 11% for the own atoms of Al, Cu and Mo, by 9 µΩ·cm (over half of a value near zero) for Rh's, and by 40% for Ni in NiAl. From about 100 sites to twice as many, it changed by 7% for that jump and by 4% for one of Al in CuAl2. Twice as many images changed it by 2% or less for Mn in Cu and Nb in Al3Nb, by 3 and 12 µΩ·cm (17% and nearly all, of values near zero) for Ir in IrAl and Rh in RhSi, and by 6 to 48% for Co in Cu, Rh, Ir, W and Co2Si, whose electronic state seems to switch on the way. A band of 11 images changed it by at most 5% in five crooked jumps, and twice the broadening raised Mo's by 11%. On unrelaxed jumps in PBEsol, a rough second route through the program's own linear response gave the force at the top within about 15% in Cu and Al and 35% in Mo. The single relaxation time is untested, and matters most where electrons and holes nearly cancel.", "lab check": "This method missed its lab check. Against 14 firmly measured effective charges times resistivities, nearly all in noble or simple metals, the main method had the wrong sign in 1 (sodium, whose cold cell distorted), and erred by a factor of 1.7 on average, with a wrong sign counted as tenfold. Against 14 less certain ones it had the wrong sign in 4, and the factor was 3.3. In transition metals its sign was wrong in 3 of 4. Most measurements include the direct force, and laboratories differ severalfold. We found none for Ru, Mo, Rh, Ir, W or a compound.", "host": {"formula": "Rh2Si", "structure": "space group Pnma", "space group": "Pnma (62)", "a, b and c in r²SCAN, Å": [5.46, 3.926, 7.361]}, "jump": {"sites": "from the Rh site 4c (number 1) to the Rh site 4c (number 2)", "length, Å": 2.8, "in units of a, b and c": [-0.18, -0.5, -0.23], "its path, in r²SCAN": "With its copies this jump leads only along chains. By itself it then carries matter only that way, so K along the jump needn't be that of the drift."}, "result": {"about": "K is the current's work over the whole jump, divided by the jump's length, the charge e and the current density. It's negative where the atom is pushed along the electrons' flow, towards the anode, and K over the metal's resistivity is the wind's part of this jump's effective charge Z*. The field's direct force isn't in it. An element's measured Z* combines all the jumps that carry it through the crystal, and a solute's also has the flow of vacancies around it.", "the wind's coefficient K, in µΩ·cm, for a current along the jump": {"r²SCAN": -60, "PBEsol": -59, "RPBE": -63, "LAK": -64}, "K with the Fermi level 0.05 eV lower and higher, in r²SCAN": [-74, -51], "direction": "As calculated, with the current along the jump, the wind pushes it along the electrons' flow in each method, and their range is 8% of their mean. K's real sign may be the opposite, since this method often had the wrong sign against the few, uncertain measurements in transition metals.", "K for other currents, over the jump's length in their direction, in r²SCAN": {"along b": -79, "along c": -102}, "the size of its mean force at 10 MA/cm², in r²SCAN, eV/µm": 0.06, "the highest energy over the start, with no current, eV": {"r²SCAN": 1.51, "PBEsol": 1.69, "RPBE": 1.37}, "rates": {"about": "The common logarithm of (kT/h) exp(−E/kT), per second, for this jump once the vacancy is there, with the highest energy as E. The prefactor is assumed, so it may be a power of ten or two off. In our tests, larger cells changed such barriers by up to 7%, or by up to about 2.5 powers of ten at 105 °C.", "105 °C": {"r²SCAN": -7.2, "PBEsol": -9.6, "RPBE": -5.4}, "400 °C": {"r²SCAN": 1.8, "PBEsol": 0.5, "RPBE": 2.9}}, "the highest energy over the end, for the jump back, eV": {"r²SCAN": 1.55, "PBEsol": 1.66, "RPBE": 1.4}}, "along the path, in r²SCAN": {"the atom's progress along the jump at each image, Å": [0.11, 0.34, 0.59, 0.89, 1.2, 1.51, 1.82, 2.14, 2.45, 2.65, 2.76], "energy at each image, eV": [0.0, 0.11, 0.4, 0.83, 1.28, 1.51, 1.29, 0.72, 0.22, 0.02, -0.04], "K in each stretch between images, µΩ·cm": [-73, -37, 8, -2, -132, -217, -126, -43, 27, 113], "its nearest atoms in r²SCAN, Å": {"at the start": ["1 Si at 2.39", "1 Si at 2.51", "1 Si at 2.54", "1 Si at 2.66", "1 Rh at 2.74", "1 Rh at 2.79", "3 Rh at 2.80", "1 Rh at 2.85", "1 Rh at 2.87"], "at the top": ["1 Si at 2.23", "1 Si at 2.30", "1 Si at 2.55", "1 Rh at 2.65"]}, "the whole defect's resistivity, µΩ·cm per at.%": {"by our script, with Ziman's formula, along the jump": {"at the start": 35.7, "at the middle image": 78.0}, "at the start, as a mean over directions": {"by that formula": 35.3, "by the program's own solver, in r²SCAN": 37.0}}}, "series": ["The electrons' wind on the host atoms in conductors for wiring"], "structures, in r²SCAN": {"crystal": {"primitive vectors, Å": [[0.0, -3.9258, 0.0], [-5.4601, 0.0, 0.0], [0.0, 0.0, -7.3606]], "atoms, Å": ["Si -1.2209 -2.9444 -0.7803", "Si -4.2392 -0.9815 -6.5803", "Si -3.951 -2.9444 -2.9", "Si -1.5091 -0.9815 -4.4607", "Rh -5.319 -0.9815 -1.4412", "Rh -0.1411 -2.9444 -5.9194", "Rh -2.5889 -0.9815 -2.2391", "Rh -2.8712 -2.9444 -5.1215", "Rh -3.5961 -2.9444 -0.5171", "Rh -1.864 -0.9815 -6.8435", "Rh -0.866 -2.9444 -3.1632", "Rh -4.5941 -0.9815 -4.1974"], "supercell, in primitive vectors": [[0, -2, 0], [-2, -1, -1], [2, 1, -1]]}, "the jump's two sites, Å": [[-5.319, -0.9815, -1.4412], [-6.3262, -2.9444, -3.1632]], "the atom and its nearest at the start, from its first site": ["Rh -0.028 -0.097 -0.059", "Si -1.371 -1.964 0.602", "Si 1.068 -0.001 2.194", "Si -1.36 1.943 0.652", "Si 1.259 -1.964 -1.449", "Rh 1.732 -1.964 0.918", "Rh -0.994 1.931 -1.716", "Rh -1.991 -0.013 1.928", "Rh -2.705 -0.088 -0.873", "Rh 0.759 -0.017 -2.75", "Rh 2.717 0.007 -0.799", "Rh 1.718 1.958 0.919", "Si 1.379 1.973 -1.467", "Si -1.572 -0.074 -3.006", "Rh -0.271 -1.964 2.873", "Rh -0.28 1.95 2.872", "Rh -0.028 -3.83 -0.059", "Rh -0.003 3.925 0", "Rh 3.458 0.008 1.959", "Rh -3.733 -1.963 0.921", "Rh -3.737 1.955 0.913"], "the atom and its nearest at the top, from its first site": ["Rh -0.383 -1.149 -0.947", "Si -1.418 -2.044 0.808", "Si 1.655 -2.017 -1.56", "Si -1.478 -0.079 -2.99", "Rh 0.936 0.05 -2.907", "Rh -2.83 0.005 -0.895", "Rh 1.653 -1.927 0.913", "Rh 0.006 -3.889 -0.018", "Rh -0.887 1.871 -1.667", "Rh 2.697 0.025 -0.79", "Rh -1.967 0.002 1.856", "Rh 0.745 -3.914 -2.745", "Rh -2.678 -3.788 -0.863", "Rh -0.289 -1.943 -4.421", "Si -1.353 1.953 0.638", "Si -1.591 -3.864 -3.017", "Si 1.062 -0.003 2.227", "Si 1.464 1.99 -1.495", "Rh -2.929 -1.928 -3.512", "Si -4.201 -1.947 -1.425"]}, "run_times": ["r²SCAN relaxation of the perfect crystal (12 atoms): 43 s on 8 vCPUs (AMD EPYC).", "r²SCAN relaxations and nudged elastic band in the DFT code, in which at least one calculation stopped for want of memory (95 atoms): 3,784 s on 16 vCPUs (Intel Xeon).", "r²SCAN relaxations and nudged elastic band in the DFT code (95 atoms): 164 s on one H100.", "r²SCAN single points along a jump, with their models in local orbitals, in the DFT code (95 atoms): 7,008 s on 32 vCPUs (Intel Xeon).", "PBEsol stresses of the perfect crystal, for its volume, in the DFT code (12 atoms): 81 s on 8 vCPUs (AMD EPYC).", "PBEsol single points along a jump, with their models in local orbitals, in the DFT code (95 atoms): 5,071 s on 32 vCPUs (AMD EPYC 9755).", "RPBE stresses of the perfect crystal, for its volume, in the DFT code (12 atoms): 82 s on 8 vCPUs (AMD EPYC).", "RPBE single points along a jump, with their models in local orbitals, in the DFT code (95 atoms): 3,469 s on 32 vCPUs (Intel Xeon).", "LAK stresses of the perfect crystal, for its volume, in the DFT code (12 atoms): 103 s on 8 vCPUs (AMD EPYC).", "LAK single points along a jump, with their models in local orbitals, in the DFT code (95 atoms): 3,016 s on 32 vCPUs (AMD EPYC).", "r²SCAN residual resistivity in the DFT code (95 atoms): 1,576 s on 16 vCPUs (AMD EPYC 9755)."]}